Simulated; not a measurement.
{"formula": "LaZrCu", "space_group": "Cmcm", "property": "optical response and colour of a metal", "method": {"name": "r²SCAN", "program": "dft", "known_error": "In our tests on 21 metals, its reflectance near 633 nm missed the measured one by 4 percentage points in the median, but by 19 to 28 in copper, TiN and AuAl₂, and in an earlier test by 38 in VN."}, "notes": ["The spectrum is that of independent particles, without local fields or spin–orbit coupling. The free electrons' damping isn't calculated, but taken as 0.1 eV. The transitions between bands are smeared by 0.1 eV, and their lifetimes, which would smooth peaks and dips, are left out.", "A reflectance is a flat surface's at normal incidence, and the colour is that of its mirror reflection in daylight. They and ε are means over polarisations. The film is free-standing and has that mean ε, and the sunlight is AM1.5G. The sphere is far smaller than the wavelength, and a value for a range is a mean over photon energy. The dip is the lowest clear local minimum from 390 to 750 nm, and its place is only rough.", "r²SCAN puts the filled d bands of Cu too high, so any transitions from them begin too low, in a true metal by some tenths of an eV. r²SCAN misplaces the f levels of La, so the transitions from or to them are unreliable.", "The lowest plasmon is taken as the first energy at which ε₁ rises through zero with an ε₂ under 2, or under 5 if that zero is sharp. The strongest peak of energy loss can lie far higher. Over 8 eV ε₁ often grazes zero, so the plasmon can be many eV wide, and another zero could have counted. Its energy hasn't been tested against measurement."], "values": {"unscreened_plasma_energy_of_free_electrons_eV": 3.31, "least_unscreened_plasma_energy_over_polarisations_eV": 2.19, "polarisation_of_plasmon_and_onset": "along a", "lowest_plasmon_eV": 12.35, "interband_onset_eV": null, "reflectance_percent": {"450 nm": 61, "550 nm": 58, "633 nm": 56, "650 nm": 56}, "permittivity_at_633_nm": {"ε1": -0.64, "ε2": 22}, "dip_in_reflectance": {"wavelength_nm": 620, "reflectance_percent": 56}, "interband_ε2": {"0.5 eV": 71, "0.75 eV": 55, "1 eV": 34, "1.25 eV": 30, "1.5 eV": 28, "2 eV": 22, "3 eV": 11, "5 eV": 7.4}, "plasmonic_quality_−ε1/ε2_at_633_nm": 0.03, "colour_CIELAB": {"L*": 81, "a*": -1, "b*": -2, "C*": 2}, "sunlight_absorbed_by_an_opaque_piece_percent": 39, "daylight_through_a_10_nm_film_percent": 20, "width_of_hyperbolic_range_eV": 0.0, "absorption_of_a_small_sphere_in_water_um2_per_um3": {"400 to 700 nm": 15, "700 to 1350 nm": 5.0}, "mean_interband_ε2_from_800_to_2500_nm": 42}, "structure": {"cell": {"a": 3.468, "b": 16.193, "c": 5.056}, "sites": [["La", "4c", 0, 0.0738, 0.25], ["Zr", "4c", 0, 0.7685, 0.25], ["Cu", "4c", 0, 0.3948, 0.25]], "relaxed_in": "r²SCAN", "starting_structure": "a calculated one from the Alexandria database"}, "ground_state": {"method": "r²SCAN", "program": "dft", "energy_above_hull_meV_per_atom": 87, "magnetic_order": "none"}, "notes_on_the_results": {"notes": ["The free electrons' plasma energy is 3.31 eV (4.1 along a, 2.2 along b and 3.4 along c). The plasmon is given for light polarised along a, where the crystal conducts best. With the transitions between bands, the lowest plasmon lies at 12.35 eV, where that polarisation's ε₁ rises through zero and ε₂, with the free electrons' part, is 0.67.", "For light polarised along a, the ε₂ of the transitions between bands is already over 1 at 0.3 eV, the lowest energy that is looked at, so no onset is given. A clear window, in which it stays under 1 just above the plasmon, is looked for only where the plasmon lies under 5 eV.", "At 633 nm, by axis, ε is −5.6 + 22i along a, 0.96 + 19i along b and 2.7 + 24i along c. Depending on the polarisation, it reflects 60% along a, 52% along b and 55% along c, a contrast of 8 points.", "The absorption of a small sphere of it in water has no strong, clear peak between 0.5 and 5 eV, but rises to 72 μm² per μm³ by 5 eV. The sphere's plasmon needs ε₁ near −3.5 and a small ε₂.", "From 1.30 eV to 2.24 eV, ε₁ is negative for one polarisation and positive for another, and that is the widest of several such stretches. But to count as hyperbolic it has to be larger in size than ε₂ in both, and no such range is 0.05 eV wide. Within that stretch it comes nearest at 1.68 eV, where ε is −7.3 + 26i along a, −3.9 + 21i along b and 4.8 + 24i along c."]}, "run_times": {"this_property": ["r²SCAN single point with independent-particle optics (6 atoms, 450 k-points, 225-point k-mesh for the optics, 119 bands, k·p interpolation between the k-points): 2.0 min on 4 vCPUs (Intel Xeon)."]}}